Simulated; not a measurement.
{"formula": "Sr2CdGe2OS6", "space_group": "P-42_1m", "property": "cell", "units": {"volume": "Å³ per atom", "a": "Å", "c": "Å"}, "notes": ["A calculated cell leaves out zero-point and thermal expansion, unless its method names them.", "The starting structure is a measured one from the Crystallography Open Database, with 24 atoms in the primitive cell.", "A method without structure_from relaxed the crystal itself. Its time sums all of its runs on this crystal, with any search of magnetic orders. A method with structure_from starts from that ground state, whose runs its time leaves out, and so does one with relaxed_again_from, which then relaxes the crystal by its own method. Runs on elements and free atoms, which many crystals share, are mostly left out too. Machines differ, so like runs' times can differ severalfold. K-points are counted before symmetry."], "calculated": {"the local density approximation": [{"method": "LDA", "program": "our DFT code", "values": {"volume": 22.68, "a": 9.476, "c": 6.061}, "vCPU_hours": 0.17, "longest_run": "Our DFT code, LDA single point (24 atoms, 16 k-points, spin-polarised): 24 s on 4 vCPUs (Intel Xeon)"}], "GGAs": [{"method": "AM05", "program": "VASP 6.6.1", "values": {"volume": 24.0, "a": 9.643, "c": 6.195}}, {"method": "BLYP", "program": "our DFT code", "values": {"volume": 26.26, "a": 9.919, "c": 6.406}, "vCPU_hours": 0.18, "longest_run": "Our DFT code, BLYP single point (24 atoms, 72 k-points): 30 s on 4 vCPUs (AMD EPYC)"}, {"method": "PBE", "program": "VASP 6.6.1", "values": {"volume": 24.91, "a": 9.757, "c": 6.28}}, {"method": "PBE", "program": "our DFT code", "values": {"volume": 24.87, "a": 9.753, "c": 6.276}, "vCPU_hours": 0.26, "longest_run": "Our DFT code, PBE single point (24 atoms, 16 k-points, spin-polarised): 69 s on 4 vCPUs (Intel Xeon)"}, {"method": "PBEsol", "program": "our DFT code", "values": {"volume": 23.57, "a": 9.594, "c": 6.145}, "vCPU_hours": 0.17, "longest_run": "Our DFT code, PBEsol single point (24 atoms, 16 k-points, spin-polarised): 26 s on 4 vCPUs (Intel Xeon)"}, {"method": "PBEsol", "program": "VASP 6.6.1", "values": {"volume": 23.57, "a": 9.59, "c": 6.15}}, {"method": "revPBE", "program": "our DFT code", "values": {"volume": 25.79, "a": 9.861, "c": 6.364}, "vCPU_hours": 0.27, "longest_run": "Our DFT code, revPBE single point (24 atoms, 16 k-points, spin-polarised): 70 s on 4 vCPUs (Intel Xeon)"}, {"method": "RPBE", "program": "our DFT code", "values": {"volume": 26.1, "a": 9.897, "c": 6.394}, "vCPU_hours": 0.24, "longest_run": "Our DFT code, RPBE single point (24 atoms, 16 k-points, spin-polarised): 70 s on 4 vCPUs (Intel Xeon)"}], "GGAs with dispersion forces": [{"method": "BEEF-vdW", "program": "VASP 6.6.1", "values": {"volume": 25.28, "a": 9.794, "c": 6.326}}, {"method": "optB86b-vdW", "program": "VASP 6.6.1", "values": {"volume": 23.95, "a": 9.63, "c": 6.199}}, {"method": "optB88-vdW", "program": "VASP 6.6.1", "values": {"volume": 24.29, "a": 9.674, "c": 6.229}}, {"method": "PBE+D3", "program": "our DFT code", "values": {"volume": 23.81, "a": 9.617, "c": 6.18}, "vCPU_hours": 0.24, "longest_run": "Our DFT code, PBE+D3 single point (24 atoms, 16 k-points, spin-polarised): 70 s on 4 vCPUs (Intel Xeon)"}, {"method": "rev-vdW-DF2", "program": "VASP 6.6.1", "values": {"volume": 24.05, "a": 9.643, "c": 6.206}}, {"method": "revPBE+D3", "program": "our DFT code", "values": {"volume": 23.62, "a": 9.587, "c": 6.167}, "vCPU_hours": 0.22, "longest_run": "Our DFT code, revPBE+D3 single point (24 atoms, 16 k-points, spin-polarised): 71 s on 4 vCPUs (Intel Xeon)"}, {"method": "rVV10", "program": "VASP 6.6.1", "values": {"volume": 24.64, "a": 9.723, "c": 6.255}}, {"method": "vdW-DF-cx", "program": "VASP 6.6.1", "values": {"volume": 23.69, "a": 9.6, "c": 6.17}}, {"method": "vdW-DF2", "program": "VASP 6.6.1", "values": {"volume": 26.14, "a": 9.908, "c": 6.391}}, {"method": "vdW-DF3-opt2", "program": "VASP 6.6.1", "values": {"volume": 23.87, "a": 9.622, "c": 6.188}}], "meta-GGAs": [{"method": "LAK", "program": "VASP 6.6.1", "values": {"volume": 24.94, "a": 9.749, "c": 6.298}}, {"method": "MS2", "program": "VASP 6.6.1", "values": {"volume": 24.17, "a": 9.646, "c": 6.235}}, {"method": "revTPSS", "program": "VASP 6.6.1", "values": {"volume": 24.36, "a": 9.687, "c": 6.229}}, {"method": "r²SCAN", "program": "our DFT code", "values": {"volume": 24.29, "a": 9.665, "c": 6.24}, "vCPU_hours": 0.28, "longest_run": "Our DFT code, r²SCAN single point (24 atoms, 16 k-points, spin-polarised): 81 s on 4 vCPUs (Intel Xeon)"}, {"method": "r²SCAN", "program": "VASP 6.6.1", "values": {"volume": 24.29, "a": 9.665, "c": 6.242}}, {"method": "r²SCAN", "program": "ABINIT 10.8.3", "values": {"volume": 24.33, "a": 9.671, "c": 6.243}}, {"method": "r²SCAN+D3", "program": "our DFT code", "values": {"volume": 23.84, "a": 9.606, "c": 6.201}, "vCPU_hours": 0.23, "longest_run": "Our DFT code, r²SCAN+D3 single point (24 atoms, 72 k-points): 32 s on 4 vCPUs (AMD EPYC)"}, {"method": "r²SCAN+D4", "program": "our DFT code", "values": {"volume": 23.97, "a": 9.621, "c": 6.215}, "vCPU_hours": 0.22, "longest_run": "Our DFT code, r²SCAN+D4 single point (24 atoms, 72 k-points): 33 s on 4 vCPUs (AMD EPYC)"}, {"method": "r²SCAN+rVV10", "program": "our DFT code", "values": {"volume": 23.86, "a": 9.609, "c": 6.202}, "vCPU_hours": 0.4, "longest_run": "Our DFT code, r²SCAN+rVV10 single point (24 atoms, 16 k-points, spin-polarised): 83 s on 4 vCPUs (Intel Xeon)"}, {"method": "SCAN", "program": "VASP 6.6.1", "values": {"volume": 24.0, "a": 9.626, "c": 6.215}}], "hybrid functionals": [{"method": "B3LYP", "program": "our DFT code", "values": {"volume": 25.52, "a": 9.819, "c": 6.353}, "vCPU_hours": 1.2, "longest_run": "Our DFT code, r²SCAN single point (24 atoms, 16 k-points, spin-polarised): 81 s on 4 vCPUs (Intel Xeon)"}, {"method": "HSE06", "program": "our DFT code", "values": {"volume": 24.43, "a": 9.685, "c": 6.251}, "vCPU_hours": 0.87, "longest_run": "Our DFT code, r²SCAN single point (24 atoms, 16 k-points, spin-polarised): 81 s on 4 vCPUs (Intel Xeon)"}, {"method": "HSE06", "program": "VASP 6.6.1", "values": {"volume": 24.3, "a": 9.677, "c": 6.228}}, {"method": "HSE06+D3", "program": "our DFT code", "values": {"volume": 23.24, "a": 9.53, "c": 6.14}, "vCPU_hours": 1.0, "longest_run": "Our DFT code, HSE06+D3 relaxation (24 atoms, 8 k-points, 5 steps): 91 s on 16 vCPUs (AMD EPYC)"}, {"method": "HSEsol", "program": "our DFT code", "values": {"volume": 23.53, "a": 9.574, "c": 6.16}, "vCPU_hours": 2.6, "longest_run": "Our DFT code, HSEsol relaxation (24 atoms, 8 k-points, 7 steps): 7.4 min on 16 vCPUs (AMD EPYC)"}, {"method": "PBE0", "program": "our DFT code", "values": {"volume": 24.38, "a": 9.679, "c": 6.247}, "vCPU_hours": 1.1, "longest_run": "Our DFT code, PBE0 single point with band energies (24 atoms, 16 k-points, bands at 2 k-points): 89 s on 16 vCPUs (AMD EPYC)"}, {"method": "r²SCAN0", "program": "our DFT code", "values": {"volume": 24.1, "a": 9.638, "c": 6.227}, "vCPU_hours": 0.98, "longest_run": "Our DFT code, r²SCAN0 relaxation (24 atoms, 8 k-points, 5 steps): 1.7 min on 16 vCPUs (Intel Xeon)"}, {"method": "r²SCANh", "program": "our DFT code", "values": {"volume": 24.2, "a": 9.65, "c": 6.238}, "vCPU_hours": 0.74, "longest_run": "Our DFT code, r²SCAN single point (24 atoms, 16 k-points, spin-polarised): 81 s on 4 vCPUs (Intel Xeon)"}]}, "without_a_value": [{"methods": ["r²SCAN-L in VASP"], "why": "Our set-up doesn't run it."}, {"methods": ["OFR2 in VASP"], "why": "Our set-up doesn't run it."}]}